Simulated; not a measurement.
{"formula": "Rb3Tm2BiS6", "space_group": "C2/m", "property": "refractive index and optical absorption", "method": {"name": "r²SCAN+rVV10 by independent particles, moved to HSE06's gap, without excitons, local fields, phonons or spin–orbit coupling", "program": "our DFT code", "known_error": "We have no test with 4f electrons held in the core, and in our tests on 54 other crystals with direct gaps over 1.2 eV, it missed the refractive index measured below the gap by 3% on average."}, "notes": ["The onsets share the error of HSE06's gap. In our tests on 56 compounds of Tl, Pb or Bi, HSE06 without spin–orbit coupling missed the measured gap by 0.5 eV on average, and was usually too wide.", "Coordinates of k are in the reciprocal axes of the conventional cell.", "The remaining notes are on the crystal's structure and ground state.", "Tm is calculated as trivalent, with its 4f electrons held in the core, so their moment and levels are left out. Its PAW file is pslibrary's, regenerated with an added f projector that was set by agreement with VASP.", "Tm's empty 4f level may really lie below the conduction band, and narrow the gap.", "Without spin–orbit coupling, the gap in r²SCAN+rVV10 of a compound of Pb, Bi or Po can be far wider than the real one, as it is in PbTe and Bi₂Te₃."], "values": {"refractive_index_at_long_wavelengths": 2.31, "electronic_permittivity": 5.35, "refractive_index_at_589_nm": 2.44, "refractive_index_at_589_nm_by_polarisation": {"perpendicular to the ab plane": 2.33, "along b": 2.5, "along a": 2.5}, "birefringence_at_long_wavelengths": 0.135, "birefringence_at_589_nm": 0.17, "abbe_number": 14, "onset_of_direct_absorption_at_1_per_μm_eV": 3.9, "onset_above_band_gap_eV": 0.35, "onset_of_direct_absorption_at_10_per_μm_eV": 3.97, "direct_absorption_at_589_nm_per_μm": 0, "efficiency_of_an_ideal_solar_cell_0.5_μm_thick_by_direct_absorption_percent": 0.1}, "structure": {"cell": {"a": 6.995, "b": 12.112, "c": 7.943, "beta": 107.07}, "sites": [["Rb", "2a", 0, 0, 0], ["Rb", "4g", 0, 0.337, 0], ["Tm", "4h", 0, 0.167, 0.5], ["Bi", "2d", 0, 0.5, 0.5], ["S", "4i", 0.2192, 0, 0.6934], ["S", "8j", 0.2376, 0.3274, 0.6948]], "relaxed_in": "r²SCAN+rVV10", "starting_structure": "a calculated one from the Alexandria database"}, "ground_state": {"method": "r²SCAN+rVV10", "program": "our DFT code", "energy_above_hull_meV_per_atom": 0, "magnetic_order_without_4f_moments": "none"}, "notes_on_the_results": {"notes": ["Every transition is moved up by 0.50 eV, which makes the least direct gap 3.90 eV, as in HSE06. The band gap in HSE06 is 3.55 eV, and without phonons nothing is absorbed between the two.", "The transition across r²SCAN+rVV10's least direct gap, at a point near k = (0.37, 0.37, −0.42), is weak: its Kane energy 2|p|²/m is 0.52 eV, as a mean over polarisations. The first transition at that point whose mean Kane energy is 1 eV or more lies 0.67 eV higher. But absorption is strong just above that gap, so the transition across the least direct gap doesn't describe the edge.", "The polarisations' onsets lie close together: their spread, from where one reaches 1 per μm to where all do, is 0.01 eV.", "Up to 11 eV, the mean ε₂, smoothed by 0.1 eV, has peaks of 12 at 4.9 eV, 10 at 5.4 eV and 5.6 at 7.3 eV.", "With Bi, spin–orbit coupling could lower the edge by anything from almost nothing to about 1.2 eV, and no value from this spectrum is corrected for that. If p, d or f levels of Bi form a band edge, spin–orbit coupling mixes them, which can brighten a weak or forbidden transition, though not one that parity forbids. The 4f electrons of Tm are held in the core, so every transition from or to them is missing, and the real crystal can absorb light below these onsets."]}, "run_times": {"this_property": ["Our DFT code, HSE06 single point with band energies (12 atoms, 3×3×3 k-mesh, bands at 8 k-points): 2.4 min on 16 vCPUs (Intel Xeon).", "Our DFT code, r²SCAN+rVV10 single point with independent-particle optics (12 atoms, 63 k-points, 118 bands, k·p interpolation between the k-points): 2.8 min on 4 vCPUs (Intel Xeon).", "Our DFT code, r²SCAN+rVV10 single point with independent-particle optics (12 atoms, 63 k-points, 1 k-point for the optics, 36 empty bands): 52 s on 4 vCPUs (Intel Xeon).", "Together these used 54 vCPU-minutes."]}}